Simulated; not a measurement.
{"formula": "SrNiAl2", "space_group": "Cmcm", "property": "relaxed structure and formation energy", "method": {"name": "r²SCAN", "program": "dft", "known_error": "On alloys and other crystals with few anions or none in our tests, it missed measured formation enthalpies by 0.05 eV per atom and volumes by 1.5% on average. Its competing phases and elements may have used any of our builds. Put on one zero, their energies agreed within 0.13 meV per atom in nine of ten, but about one magnetic run in fifty ended in another state."}, "notes": ["A learned potential took the relaxation's first steps, and DFT finished it. No distortion of lower symmetry was looked for, except any that an order of spins or orbitals brings, so the crystal may be unstable against one.", "The hull is built from a list of measured and predicted phases of these elements, in the same method. Most of those were relaxed by a learned potential and then loosely by DFT, which in a few left the potential's cell as it was.", "In our tests the cohesive energies of 22 transition metals missed by 0.4 eV per atom on average, and a compound carries its elements' errors in proportion.", "The states at the Fermi level are averaged over about 0.1 eV.", "The formation energy is relative to fcc Sr (ferromagnetic in r²SCAN, unlike the real metal; the moments lower that metal by about 8 meV per Sr atom), ferromagnetic fcc Ni and fcc Al.", "Our list of phases has no other structure of this formula, so none was compared."], "structure": {"cell": {"a": 4.098, "b": 11.381, "c": 7.152}, "sites": [["Sr", "4c", 0, 0.0427, 0.25], ["Ni", "4c", 0, 0.7763, 0.25], ["Al", "8f", 0, 0.3139, 0.0629]], "relaxed_in": "r²SCAN", "before_relaxation": {"source": "a calculated one from the Alexandria database", "space_group": "Cmcm", "cell": {"a": 4.125, "b": 11.334, "c": 7.212}, "sites": [["Sr", "4c", 0, 0.0434, 0.25], ["Ni", "4c", 0, 0.7768, 0.25], ["Al", "8f", 0, 0.3152, 0.0626]]}}, "values": {"formation_energy_eV_per_atom": -0.447, "energy_above_hull_meV_per_atom": 22, "cohesive_energy_eV_per_atom": 3.85, "band_gap_eV": 0.0, "states_at_fermi_level_per_eV_per_atom": 0.49, "unenhanced_sommerfeld_coefficient_mJ_per_K2_per_mol_of_atoms": 1.15, "density_g_per_cm3": 3.99, "volume_Å3_per_atom": 20.85, "magnetic_order": "none", "dimensions_of_bonding": 3, "is_polar": false, "nearest_neighbours_Å": {"Ni–Al": 2.46, "Sr–Ni": 3.03}, "neighbours": {"Sr": "3 Ni (1 at 3.03 and 2 at 3.36 Å), 10 Al (2 at 3.36, 4 at 3.45 and 4 at 3.57 Å) and 2 Sr at 3.71 Å", "Ni": "6 Al (2 at 2.46 and 4 at 2.48 Å) and 3 Sr (1 at 3.03 and 2 at 3.36 Å)", "Al": "3 Ni (1 at 2.46 and 2 at 2.48 Å), 3 Al (2 at 2.67 and 1 at 2.68 Å) and 5 Sr (1 at 3.36, 2 at 3.45 and 2 at 3.57 Å)"}, "lowest_mixture_of_other_formulas": [{"formula": "Sr8Al7", "space_group": "P2_13", "share_of_atoms": 0.469, "formation_energy_eV_per_atom": -0.244, "structure_is_from": "the Materials Project"}, {"formula": "NiAl", "space_group": "Pm-3m", "share_of_atoms": 0.312, "formation_energy_eV_per_atom": -0.676, "structure_is_from": "the Materials Project"}, {"formula": "Ni3Al4", "space_group": "Ia-3d", "share_of_atoms": 0.219, "formation_energy_eV_per_atom": -0.654, "structure_is_from": "the Materials Project"}], "energy_above_that_mixture_meV_per_atom": 22}, "notes_on_the_results": {"notes": ["The relaxed crystal is itself among the listed phases, one from Alexandria.", "No lower state came from starting with parallel or opposed spins."]}, "run_times": {"relaxation_and_ground_state": ["The learned potential PET-OMat, first guess at the structure, which DFT may not use (8 atoms): 9 s on 4 vCPUs (AMD EPYC).", "r²SCAN single point, 11 runs: from 5 s (8 atoms, 225 k-points, light settings) to 40 s (16 atoms, 120 k-points, spin-polarised, light settings) on 4 vCPUs, summing to 3.2 min.", "r²SCAN single point, 2 runs (16 atoms, 150 k-points, spin-polarised, light settings): 7 s each on 16 vCPUs (AMD EPYC).", "r²SCAN relaxation, 2 runs (8 atoms): 18 s (240 k-points, 6 steps) and 19 s (540 k-points, 4 steps) on 4 vCPUs.", "r²SCAN single point with band energies (8 atoms, 300 k-points, bands at 244 k-points): 25 s on 4 vCPUs (Intel Xeon 6975P-C).", "Together these used 21 vCPU-minutes."]}}